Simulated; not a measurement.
{"formula": "ScNi5P2", "space_group": "Immm", "property": "magnetic moments under pressure", "method": {"name": "r²SCAN, from cells of slightly less and more volume with the shape and atoms relaxed, at 0 K", "program": "dft", "known_error": "In our tests of r²SCAN on three strongly magnetic metals, the net moment's fall with pressure was within 12% of the measured one in two of them, but three times too small in YFe₂, and in 29 crystals whose d ln m/d ln V was 1 or more, another meta-GGA found no magnetic order in half, and typically differed by a factor of two in the rest."}, "caution": "The crystal's structure or ground state is in some doubt; see the notes after the results.", "structure": {"cell": {"a": 3.555, "b": 6.402, "c": 8.528}, "sites": [["Sc", "2a", 0, 0, 0], ["Ni", "2d", 0.5, 0, 0.5], ["Ni", "8l", 0, 0.1911, 0.3496], ["P", "4j", 0.5, 0, 0.2468]], "relaxed_in": "r²SCAN", "starting_structure": "a calculated one from the Alexandria database"}, "values": {"log_moment_slope_with_log_volume": 3.31, "hydrostatic_bulk_modulus_GPa": 185}, "ground_state": {"method": "r²SCAN", "program": "dft", "energy_above_hull_meV_per_atom": 38, "magnetic_order": "ferromagnetic", "kind_of_order_is_decided_in_this_method": false}, "notes_on_the_results": {"notes": ["With 2% less and more volume (steps of 0.02 in ln V), and the shape and atoms relaxed, in the same magnetic order, the pressure changes by +3.87 and −3.53 GPa, which is a bulk modulus of 185 GPa. Each 1% of volume changes a by 0.39%, b by 0.26% and c by 0.35%.", "The integral of the spin density's size, which is 0.15 μB per atom, changes by −6.49% when squeezed and by +6.73% when stretched, so d ln m/d ln V is 3.31. The net moment changes by −0.057 and +0.059 μB per formula unit.", "The remaining notes are on the crystal's structure and ground state.", "The magnetic order is undecided, since the lowest states are too close to rank with confidence. DFT often gives a metal weak moments that the real one lacks, so this one's may not be real."]}, "run_times": {"this_property": ["r²SCAN relaxation in a fixed cell, 6 runs (8 atoms, 864 k-points, spin-polarised): from 17 s (1 step) to 49 s (4 steps) on 16 vCPUs (Intel Xeon), summing to 3.2 min."]}}